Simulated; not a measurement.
{"formula": "RbAg3S2", "space_group": "C2/m", "property": "point defect", "of": {"defect": "N on S's site", "site": ["S", "4i", 0.4805, 0, 0.773]}, "method": {"name": "HSE06 supercell at one k-point, with the atoms held where r²SCAN left them after a search in PBEsol, and corrected for its size", "program": "VASP 6.6.1, with our DFT code for the band gap and the permittivities, and pydefect 0.10.1 for the correction"}, "notes": ["Charges from +1 to −1 were calculated, in a supercell of 48 atoms whose images lie 9.8 Å apart. There, at one mean-value k-point, away from Γ, VASP relaxed eleven defect structures with PBEsol, and then, with r²SCAN, the best at each charge that the defect held. A relaxation stops, often at its first step in the second functional, once it is predicted to gain under 4 meV more in the first or 8 meV in the second, and that gain is counted. One that runs out of steps may have up to 50 meV left. The size correction (after Kumagai and Oba) uses a static permittivity of 10.2 to 16.2 by axis. Of two sites it is on the one that is lowest at a charge of −1, by 0.04 eV in PBEsol. Its other charges were started only there, and on another site its levels may differ.", "Each charge's spin was chosen at a k-point that splits degenerate levels, and in PBEsol unless another came close there, so a higher one may be the true one. Only the nearest neighbours are listed, so longer bonds may be left out.", "The remaining notes are on the crystal's structure and ground state.", "r²SCAN puts Cu's and Ag's filled d levels too high, so such a compound's gap is typically 0.6 to 1.1 eV too narrow, and can close."], "caution": "The crystal's structure or ground state is in some doubt; see the notes after the results.", "structure": {"cell": {"a": 16.073, "b": 4.298, "c": 8.858, "beta": 114.34}, "sites": [["Rb", "4i", 0.1329, 0, 0.0414], ["Ag", "4i", 0.0604, 0, 0.4054], ["Ag", "4i", 0.3111, 0, 0.5865], ["Ag", "4i", 0.4025, 0, 0.3493], ["S", "4i", 0.1967, 0, 0.704], ["S", "4i", 0.4805, 0, 0.773]], "relaxed_in": "r²SCAN", "starting_structure": "a calculated one from the Materials Project"}, "values": {"host_band_gap_eV": 1.15, "stable_charges": [1, 0, -1], "transition_levels": [{"charges": "+1/0", "above_valence_band_eV": 0.12, "below_conduction_band_eV": 1.03}, {"charges": "0/-1", "above_valence_band_eV": 1.01, "below_conduction_band_eV": 0.14}]}, "ground_state": {"method": "r²SCAN", "program": "our DFT code", "energy_above_hull_meV_per_atom": 9, "magnetic_order": "none"}, "notes_on_the_results": {"notes": ["VASP then ran HSE06 on four of the defect's structures and on the perfect cell, with the atoms held. Those are the states that were stable in r²SCAN or might become so, and the hybrid hasn't tested any other charge. The valence-band top is the perfect cell's highest level, moved by r²SCAN's step from its k-point to the true top, and the gap of 1.1 eV is HSE06's by our DFT code.", "As the Fermi level rises through the gap, the defect's charge goes from +1 to 0, then −1. (+1/0) lies 0.12 eV above the valence-band top and 1.03 eV below the conduction-band bottom. (0/−1) lies 1.01 eV above the valence-band top and 0.14 eV below the conduction-band bottom.", "Counting from the valence-band top, the study from r²SCAN's energies, in the same gap, has (0/−1) at 0.97 eV.", "At a charge of −1, it has 4 Ag at 2.12 to 2.21 Å and 1 Rb at 3.48 Å, where S had 4 Ag at 2.53 to 2.59 Å and 2 Rb at 3.39 Å (of which 1 Rb is now 3.60 Å away), and lies 0.4 Å off the site. At a charge of 0, with one unpaired electron and 67% of the atoms' spin on one N, it has 5 Ag at 2.10 to 2.46 Å, where S had 4 Ag at 2.53 to 2.59 Å and 2 Rb at 3.39 Å (of which 2 Rb are now 4.17 to 4.22 Å away), and lies 1.1 Å off the site. At a charge of +1, with two unpaired electrons and 49% of the atoms' spin on one N, it has 4 Ag at 2.10 to 2.20 Å, where S had 4 Ag at 2.53 to 2.59 Å and 2 Rb at 3.39 Å (of which 2 Rb are now 4.07 to 4.14 Å away), and lies 1.0 Å off the site.", "The remaining notes are on the crystal's structure and ground state.", "Another structure of this formula, one from OQMD in space group P-3m1, lies 6 meV per atom below the crystal."], "on_the_method": {"known_error": "Only two deep acceptors' levels were checked, which were 0.06 and 0.13 eV deeper than measured."}}, "run_times": {"this_property": ["Our DFT code, r²SCAN single point (12 atoms, 36 k-points): 8 s on 4 vCPUs (AMD EPYC).", "Our DFT code, HSE06 single point with band energies (12 atoms, 60 k-points, bands at 3 k-points): 2.3 min on 16 vCPUs (AMD EPYC).", "Our DFT code, r²SCAN single point with band energies (12 atoms, 80 k-points, bands at 4 k-points): 14 s on 4 vCPUs (AMD EPYC).", "Our DFT code, r²SCAN DFPT Γ-point phonons, permittivity and Born charges with their ground state (12 atoms, 144 k-points, 576-point k-mesh for the density and further k-points of its own for the field's response): 3.9 min on 16 vCPUs (AMD EPYC).", "pydefect, finite-size charge corrections, 18 runs: 2 to 5 s each on 4 vCPUs, summing to 43 s.", "Its runs, timed or not, include those on the perfect crystal, and the semilocal search for the defect's structures."]}}